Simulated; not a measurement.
{"formula": "Ta5RuPt4", "space_group": "P4/mmm", "property": "plasma frequency and Fermi velocity", "method": {"name": "r²SCAN", "program": "The DFT code and BoltzTraP2 26.3.1", "known_error": "In our tests on 28 metals, its plasma frequencies missed the measured ones by 13% in the median and were mostly too high, most of all in the magnets Fe and FeSn, at 1.7 and 2.6 times the measured."}, "notes": ["BoltzTraP2 interpolated the bands from 884 irreducible k-points. The sums over the Fermi surface are at 300 K, without spin–orbit coupling. The plasma frequency is Drude's, unscreened. All electrons are taken to have one mean free path λ, which isn't calculated. Correlations that make electrons heavier are left out."], "values": {"plasma_frequency_eV": 5.65, "rms_fermi_velocity_1e5_m_per_s": 5.47, "resistivity_times_mean_free_path_1e-16_ohm_m2": 9.08, "lowest_plasma_frequency_eV": 3.81, "highest_plasma_frequency_eV": 6.37, "resistivity_times_mean_free_path_along_best_axis_1e-16_ohm_m2": 7.11, "resistivity_times_mean_free_path_along_worst_axis_1e-16_ohm_m2": 20.3}, "structure": {"cell": {"a": 2.825, "c": 20.13}, "sites": [["Ta", "1a", 0, 0, 0], ["Ta", "2g", 0, 0, 0.2027], ["Ta", "2g", 0, 0, 0.4067], ["Ru", "1d", 0.5, 0.5, 0.5], ["Pt", "2h", 0.5, 0.5, 0.1014], ["Pt", "2h", 0.5, 0.5, 0.3031]], "relaxed_in": "r²SCAN", "starting_structure": "a calculated one from the Alexandria database"}, "ground_state": {"method": "r²SCAN", "program": "dft", "energy_above_hull_meV_per_atom": 51, "magnetic_order": "none"}, "notes_on_the_results": {"notes": ["The plasma frequency is 6.37 eV in the ab plane and 3.81 along c, with a root mean square of 5.65. On their own k-mesh, these sums have 0.66 states per eV and atom at the Fermi level.", "The resistivity times λ is 7.11 × 10⁻¹⁶ Ω m² in the ab plane and 20.3 along c, with a harmonic mean of 9.08."]}, "run_times": {"this_property": ["r²SCAN single point with band energies (10 atoms, 288 k-points, bands at 70 k-points): 26 s on 4 vCPUs (AMD EPYC).", "r²SCAN single point with band energies, 6 runs (10 atoms, 288 k-points): from 11 s (bands at 155 k-points) to 25 s (bands at 320 k-points) on 16 vCPUs (AMD EPYC), summing to 1.9 min.", "BoltzTraP2, band interpolation and Boltzmann transport, 4 runs (10 atoms, 15 bands): from 13 s (70 irreducible k-points) to 19 s (884 irreducible k-points) on 4 vCPUs (AMD EPYC), summing to 61 s.", "Together these used 37 vCPU-minutes."]}}